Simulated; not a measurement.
{"formula": "AuGaS2", "space_group": "Cc", "property": "electric field gradients and quadrupole couplings", "method": {"name": "r²SCAN", "program": "dft", "known_error": "These runs use's own PAW data, which differ from the ground state's."}, "notes": ["The gradients are for atoms at rest. Vzz is the tensor's principal value of largest size. A coupling is the size of eQVzz/h, for the isotope's tabulated quadrupole moment Q (Stone, IAEA, INDC(NDS)-0833, 2021). A site's number counts its element's sites in the structure's order.", "Spin–orbit coupling is left out, which can move the gradients at and beside Au. In our tests it moved some heavy elements' by next to nothing, and Bi's in Bi₂Se₃ by over half.", "The remaining notes are on the crystal's structure and ground state.", "The gap in r²SCAN is typically 20 to 30% too narrow, by our tests.", "With spin–orbit coupling a gap in r²SCAN is usually too narrow, so it needn't be nearer the real one than the gap without."], "caution": "Some of these results are doubtful; see the notes after them.", "values": {"sites": {"Au": {"Vzz_1e21_V_per_m2": -45.8, "asymmetry": 0.28, "Vzz_axis": "towards a neighbouring S", "isotope": "197Au", "quadrupole_coupling_size_MHz": 606, "highest_NQR_line_MHz": 307}, "Ga": {"Vzz_1e21_V_per_m2": -2.66, "asymmetry": 0.97, "isotope": "69Ga", "quadrupole_coupling_size_MHz": 11.0, "highest_NQR_line_MHz": 6.3}, "S1": {"Vzz_1e21_V_per_m2": 5.7, "asymmetry": 0.97, "isotope": "33S", "quadrupole_coupling_size_MHz": 9.57, "highest_NQR_line_MHz": 5.49}, "S2": {"Vzz_1e21_V_per_m2": -11.6, "asymmetry": 0.24, "isotope": "33S", "quadrupole_coupling_size_MHz": 19.4, "highest_NQR_line_MHz": 9.79}}}, "structure": {"cell": {"a": 8.648, "b": 8.611, "c": 6.265, "beta": 131.18}, "sites": [["Au", "4a", 0, 0.0125, 0], ["Ga", "4a", 0.0865, 0.3797, 0.4597], ["S", "4a", 0.1691, 0.38, 0.1793], ["S", "4a", 0.2568, 0.1706, 0.7707]], "relaxed_in": "r²SCAN", "starting_structure": "a calculated one from the Alexandria database"}, "ground_state": {"method": "r²SCAN", "program": "dft", "energy_above_hull_meV_per_atom": 34, "magnetic_order": "none"}, "notes_on_the_results": {"notes": ["By Löwdin's projections in the DFT code, Au's d orbitals hold 9.69 electrons, and dxy + dx²−y² − (dxz + dyz)/2 − dz² is +0.21, with z along the axis of Vzz. These counts move charge from anions to cations, so they compare only between sites with like neighbours, and to about 0.03 electron. A positive imbalance makes Vzz more positive, but uneven p orbitals, which aren't counted, often outweigh it.", "The gradient at Au is less sure than the known error says. Those of linear gold(I) were 11 to 38% too small, and those of square-planar gold(III) up to 1.9 mm/s off, most of all where the measured one is near zero.", "Where the asymmetry is near 1, Vzz's sign and axis say little.", "The remaining notes are on the crystal's structure and ground state.", "Learned potentials relaxed some other structures of this formula and put them higher, and DFT didn't calculate them, so one may still be lower."]}, "run_times": {"this_property": ["r²SCAN single point with electric field gradients (8 atoms, 6×6×6 k-mesh): 13 s on 4 vCPUs (Intel Xeon).", "r²SCAN single point (8 atoms, 6×6×6 k-mesh): 25 s on 4 vCPUs (AMD EPYC).", "Together these used 2.5 vCPU-minutes."]}}